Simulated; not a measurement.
{"formula": "SnGe4Te4Se", "space_group": "R3m", "property": "surface energy and band edges", "of": {"face": "(1 0 -1 10)", "terminations": ["Ge4Te4Se, with Sn at 2.81 Å beneath it as cut", "Sn, with Ge4Te4Se at 2.81 Å beneath it as cut"]}, "method": {"name": "r²SCAN+rVV10 on a slab", "program": "dft"}, "notes": ["The cut breaks 7.7 Ge–Te (2.82 to 3.22 Å), 2.2 Sn–Se (2.81 Å) and 1.1 Ge–Se (3.14 Å) bonds per nm², besides 4.4 Sn–Te (3.37 Å) contacts, for the two new faces together.", "The slab's two sides differ, so its energy and stress are their means, and any pair of numbers is in the order of the terminations.", "The slab is bare and stoichiometric. A learned potential (PET-OMat) chose its cut.", "The values leave out spin–orbit coupling.", "The remaining notes are on the crystal's structure and ground state.", "Without spin–orbit coupling, a narrow gap in r²SCAN+rVV10 of a compound of Sb, Te, Hg or Tl can be too wide as well as too narrow."], "caution": "Some of these results are doubtful; see the notes after them.", "structure": {"cell": {"a": 4.179, "c": 54.037}, "sites": [["Sn", "3a", 0, 0, 0], ["Ge", "3a", 0, 0, 0.1965], ["Ge", "3a", 0, 0, 0.3971], ["Ge", "3a", 0, 0, 0.5959], ["Ge", "3a", 0, 0, 0.7969], ["Te", "3a", 0, 0, 0.0909], ["Te", "3a", 0, 0, 0.2897], ["Te", "3a", 0, 0, 0.4907], ["Te", "3a", 0, 0, 0.8902], ["Se", "3a", 0, 0, 0.6934]], "relaxed_in": "r²SCAN+rVV10", "starting_structure": "a calculated one from the Materials Project", "slab": {"atoms": 60, "thickness_A": 18.0, "surface_cell": {"a": 4.18, "b": 21.68, "gamma": 90.0}}}, "values": {"mean_surface_energy_J_per_m2": null, "ionisation_energy_eV": null, "electron_affinity_eV": null}, "ground_state": {"method": "r²SCAN+rVV10", "program": "dft", "energy_above_hull_meV_per_atom": 33, "magnetic_order": "none"}, "notes_on_the_results": {"notes": ["As cut, the slab has an electric field inside, from a polar cut or from charge that passes between its sides, and it wasn't relaxed. Another termination of this face needn't have one. Such a field tilts a slab's levels, and makes its energy depend on its thickness. So its figures are unreliable, and none is given as a value."], "on_the_method": {"known_error": "None applies, since it gives no value."}}, "run_times": {"this_property": ["The learned potential PET-OMat, first guess at the structure, which DFT may not use (10 atoms): 11 s on 4 vCPUs (AMD EPYC).", "The learned potential PET-OMat, screening and relaxations of candidate slabs, 6 runs (at most 128 atoms): from 24 s (1 face) to 3.1 min (14 faces) on 16 vCPUs, summing to 8.5 min.", "r²SCAN+rVV10 single point, 32 runs: from 12 s (20 atoms, 49 k-points, cell with vacuum) to 9.4 min (120 atoms, 21 k-points, cell with vacuum) on 16 vCPUs, summing to 61 min.", "r²SCAN+rVV10 single point, 6 runs: from 11 s (10 atoms, 98 k-points) to 44 s (10 atoms, 140 k-points) on 4 vCPUs (AMD EPYC), summing to 2.6 min.", "r²SCAN+rVV10 single point with band energies, 2 runs (10 atoms, bands at 1 k-point): 5 s (64 k-points) and 6 s (100 k-points) on 4 vCPUs (AMD EPYC).", "HSE06 single point with band energies (10 atoms, 64 k-points, bands at 6 k-points): 65 s on 16 vCPUs (AMD EPYC).", "Together these used 19 vCPU-hours.", "These runs were for 12 cuts of its faces together."]}}